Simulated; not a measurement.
{"formula": "Zr3Rh2IrGa3", "space_group": "P-62m", "property": "orbital make-up of the electronic states", "method": {"name": "r²SCAN, with Löwdin's projections of the states", "program": "our DFT code", "known_error": "In our tests on 61 crystals, our DFT code and VASP agreed within 0.05 eV on a centre and 1 point on a share nine times in ten, but another choice of orbitals often changes a share by 10 to 60% of itself, and typically moves a centre by 0.1 eV, or by 0.3 for an early metal's d and 0.7 for a metal's p."}, "notes": ["Our DFT code projects the states on free atoms' orbitals, made orthogonal by Löwdin's method, and our own script averages over energy, so counts and shares are approximate.", "A shell's centre is the mean energy of the middle 80% of its filled states, over all its element's atoms, and its marks are the means around their 10% and 90% points. Its count includes its share of the bonds, so a formally empty shell has one too.", "Energies are from the Fermi level, and states are counted down to −12 eV, or −17 for Zr 4d, Ga 4s and Ga 4p. A shell may have gaps between its marks, so its centre is a mean and needn't be a level. Weight in a distant band can pull a mark far out, and the centre too.", "Densities of states are of both spins, and are converged to about 5%, except beside narrow peaks and in dips. Those at the Fermi level are averaged over about 0.1 eV, so beside a steep edge they take in its tail.", "The rest of the states lies in shells that aren't named, such as most elements' outer s, or in no orbital, as between the atoms. Most metals' empty p shells aren't projected on, so their neighbours' counts and shares take in part of that weight.", "These states are calculated without spin–orbit coupling, which would split Ir 5d."], "structure": {"cell": {"a": 7.169, "c": 3.442}, "sites": [["Zr", "3f", 0.3962, 0, 0], ["Rh", "2d", "1/3", "2/3", 0.5], ["Ir", "1a", 0, 0, 0], ["Ga", "3g", 0.7315, 0, 0.5]], "relaxed_in": "r²SCAN", "starting_structure": "a calculated one from the Open Quantum Materials Database"}, "values": {"filled_shells": {"Zr 4d": {"electrons_per_atom": 2.9, "centre_eV": -2.54, "lower_mark_eV": -5.5, "upper_mark_eV": -0.4}, "Rh 4d": {"electrons_per_atom": 8.3, "centre_eV": -3.01, "lower_mark_eV": -4.2, "upper_mark_eV": -1.5}, "Ir 5d": {"electrons_per_atom": 8.0, "centre_eV": -3.0, "lower_mark_eV": -5.1, "upper_mark_eV": -1.2}, "Ga 4s": {"electrons_per_atom": 1.1, "centre_eV": -7.0, "lower_mark_eV": -8.8, "upper_mark_eV": -2.6}, "Ga 4p": {"electrons_per_atom": 2.3, "centre_eV": -3.06, "lower_mark_eV": -6.0, "upper_mark_eV": -0.5}}, "states_at_the_fermi_level_per_eV_per_atom": 0.53, "mean_states_per_eV_per_atom_in_ranges_from_the_fermi_level": {"−1.5 to 0 eV": 0.6, "−0.3 to 0 eV": 0.51, "0 to 0.3 eV": 0.63, "0 to 1.5 eV": 0.47}, "shares_at_the_fermi_level_percent": {"Zr 4d": 38, "Ga 4p": 26, "Rh 4d": 14, "Ir 5d": 12, "Ga 4s": 1, "the rest": 8}, "states_at_the_fermi_level_per_eV_per_atom_of_its_element": {"Zr 4d": 0.61, "Rh 4d": 0.34, "Ir 5d": 0.58, "Ga 4s": 0.018, "Ga 4p": 0.42}}, "ground_state": {"method": "r²SCAN", "program": "our DFT code", "energy_above_hull_meV_per_atom": 27, "magnetic_order": "none"}, "notes_on_the_results": {"notes": ["Within 1.5 eV of the Fermi level the density of states, per eV and atom and averaged over about 0.1 eV, is highest (0.92) at +1.25 eV. Within 1.5 eV of the Fermi level it is lowest (0.22) at +0.60 eV."]}, "run_times": {"this_property": ["Our DFT code, r²SCAN single point with density of states (9 atoms, 360 k-points, 2,299-point k-mesh for the density of states): 24 s on 16 vCPUs (AMD EPYC)."]}}